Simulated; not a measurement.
{"stack_from_the_bottom_up": "C54 TiSi2(001) | 4 atomic planes of W(110) | C54 TiSi2(001)", "subject": "The electrical resistance and the adhesion of a thin crystalline layer between two conductors, as at the floor of a via in a chip's wiring.", "series": ["Conductors on both sides of 4 atomic planes of W(110) (what changes is the conductor, and with it the match of the lattices)", "Liners between two crystals of C54 TiSi2(001) (what changes is the liner, which is one sheet, a film of about 1 nm, or a few such films)"], "method": {"structure": "Plane-wave PAW r²SCAN in our DFT code, at 0 K, with a smooth cutoff centred on 450 eV and no spin–orbit coupling. The slab has 164 atoms and 78 Å², with vacuum beyond it and a dipole correction. Its crystals share one plane lattice, at which each bulk was relaxed along the normal. Each lead's outer planes keep that bulk's spacing, and the upper ones move as one block. The rest was relaxed with 12 k-points in the plane and 0.2 eV of Gaussian smearing, without spin.", "search": "The learned potentials PET-MAD-XS and PET-MAD proposed forms, in 360 relaxations and short anneals. Those varied each crystal's translation and twin, and the number of each lead's atoms at its face (by whole formula units), which come from or go to its bulk. 2 of 2 independent searches ended within 0.01 J/m² of PET-MAD's lowest. r²SCAN relaxed 3 forms, and the lowest that kept both leads' crystals whole is given. The faces, their terminations and orientation, and the repeat were chosen, and not searched. The interfaces were kept sharp, so mixing and reaction weren't tried.", "resistance": "Landauer transmission at zero bias between two semi-infinite perfect crystals, from plane-wave PAW DFT in our DFT code, in r²SCAN, PBEsol and LAK (the meta-GGA of Lebeda, Aschebrock and Kümmel), all on one structure. The junction's potential comes from a slab of 296 atoms, with about 15 Å or more of each crystal, k-points that span 38 Å or more, a Gaussian smearing of 0.1 eV and no search for lower electronic states. Each crystal's potential comes from a bulk run of its own. The plane waves fade out smoothly around 360 eV in r²SCAN, 330 eV in PBEsol and 570 eV in LAK. The conductance per area, G, is averaged over the electrons' energies at 300 K, with the atoms at rest, and is summed over 62 inequivalent k-points in r²SCAN, on a fixed mesh of 12×10. With G₁ and G₂ the perfect crystals' ballistic conductances, the specific resistance is 1/G − (1/G₁ + 1/G₂)/2, a formula that takes the arriving electrons' directions to be randomised. 1 fΩ m² is 10⁻¹⁵ Ω m².", "adhesion": "The work of adhesion parts two materials. A bare lead is left with a perfect, pure face, for which any atoms come from or go to its bulk, and a film stays on its other side. The stack has the same layers from both ends, so only its upper side was parted. Each half keeps the stack's plane lattice, and was shaken and relaxed by r²SCAN, with no search for reconstructions. The energies are single points with 24 k-points and 0.15 eV of smearing, extrapolated to none, each with a search for lower electronic states, which tries other magnetic orders in r²SCAN only. PBEsol and RPBE use r²SCAN's structures, scaled evenly to their own mean volume of the two leads."}, "checks_and_errors": {"resistance": "This method missed its lab check. On sharp joins of 27 pairs of elemental metals, the main method differed from the resistances measured in cold, mostly sputtered multilayers by a factor of 1.8 on average, with 16 too high, and several off by over threefold. A magnet counted by a quarter of the sum of its two spins' resistances. Without the 4 pairs that mix most in those samples the mean factor was 1.6. Where two pairs' measurements differ by over 75%, it ordered them rightly 83% of the time. Through a layer of h-BN it was many orders of magnitude under the one measurement, whose transferred sheet may not have been in clean contact. We found no usable measurement for a conducting liner, a residue or a compound's join. As a second code, SIESTA with TBtrans repeated 88 of our smaller junctions in PBEsol, on the same structures and by the same formula. Of those, 53 had a liner or residue, and 81 were drawn at random. It gave no result on 2 more. It hadn't finished 2 more. Our DFT code's whole resistance differed from SIESTA's by a median 1.9%, and by at most 17%.", "adhesion": "Works of adhesion missed our lab check, on 12 similar pairs, nearly all with Cu. Clean cells at 0 K differed from the measurements, most of which were made hot, by 99% of their size on average (10 too high).", "our_tests_of_these_stacks": "In 12 stacks, longer leads with refined k-points moved the resistance by under 4%, but by 9% through graphene. In eight, denser k-points moved the work by under 1%. Relaxing 4 Å more of each lead moved the work by up to 3%, and the resistance by up to 4% in six joins and by 5, 9 and 21% through three crystalline films. In 11 such stacks drawn at random, a search of twice the effort from another seed found a form over 0.01 J/m² lower once, by 0.08 J/m². The match matters more: Mo(001) | TiN(001) | Mo(001) had about three times the resistance and twice the adhesion with Mo[100] along TiN[110], atom for atom, as with their cube axes aligned, at 8:9 cells. ", "limits": "The film has no vacancies or grain boundaries, and its atoms are at rest, so it lacks a real film's own resistivity, and its resistance needn't rise with its thickness. A real liner is often amorphous, off its formula or oxidised. A small repeat has no widely spaced misfit dislocations, and fixes the crystals' orientation and strain."}, "layers_in_r²SCAN": {"lower TiSi2": {"crystal": "C54", "axes_of_its_indices_A": [4.8, 8.2, 8.5], "surface_cells": 4, "principal_strains_in_the_plane_percent": [0.9, -1.1], "strain_along_the_normal_percent": -0.1}, "W": {"crystal": "bcc", "surface_cells": 11, "principal_strains_in_the_plane_percent": [2.2, -1.7], "height_from_its_lowest_atom_to_its_highest_A": 6.79, "mean_and_largest_distance_of_an_atom_from_its_crystal's_site_A": [0.05, 0.13], "least_angle_between_its_closest_rows_and_those_of_the_crystal_below_deg": 13}, "upper TiSi2": {"crystal": "C54", "axes_of_its_indices_A": [4.8, 8.2, 8.5], "surface_cells": 4, "principal_strains_in_the_plane_percent": [0.9, -1.1], "strain_along_the_normal_percent": -0.1, "least_angle_between_its_closest_rows_and_those_of_the_crystal_below_deg": 13}, "atoms_added_to_the_lower_and_the_upper_lead's_perfect_face": [0, 0]}, "resistance": {"by_method": {"r²SCAN": {"specific_resistance_fOhm_m2": 2.91, "conductance_per_fOhm_m2": 0.2085, "perfect_crystal's_ballistic_conductance_per_fOhm_m2": 0.53, "percent_of_channels_reflected": 60.6, "change_in_the_resistance_on_every_other_k_point_percent": 0.4}, "PBEsol": {"specific_resistance_fOhm_m2": 2.86, "conductance_per_fOhm_m2": 0.2111, "perfect_crystal's_ballistic_conductance_per_fOhm_m2": 0.531, "percent_of_channels_reflected": 60.3, "change_in_the_resistance_on_every_other_k_point_percent": 1.5}, "LAK": {"specific_resistance_fOhm_m2": 2.96, "conductance_per_fOhm_m2": 0.2069, "perfect_crystal's_ballistic_conductance_per_fOhm_m2": 0.533, "percent_of_channels_reflected": 61.2, "change_in_the_resistance_on_every_other_k_point_percent": -0.3}}, "range_across_methods_as_percent_of_their_mean": 3.5, "what_it_adds_to_a_via_of_10_by_10_nm_in_r²SCAN_ohm": 29.1}, "adhesion": {"W | upper TiSi2": {"work_of_adhesion_J_m2": {"r²SCAN": 4.29, "PBEsol": 4.46, "RPBE": 3.7}, "work_functions_of_the_parted_faces_in_r²SCAN_eV": {"lower half": 4.85, "upper half": 3.7}}}, "with_copper_for_comparison": {"Cu(111) | 4 atomic planes of W(110) | Cu(111)": {"specific_resistance_fOhm_m2": {"r²SCAN": 2.45, "PBEsol": 2.19, "LAK": 2.83}, "work_of_adhesion_J_m2": {"r²SCAN": 3.83, "PBEsol": 4.04, "RPBE": 3.09}}}, "bonds_and_charges_in_r²SCAN": {"lower TiSi2 | W": {"spacing_of_the_two_first_layers_A": 2.25, "their_ranges_of_heights_A": [0.3, 0.09], "pairs_of_the_two_materials": {"Si-W": {"shortest_A": 2.46, "within_3.07_A": {"per_nm2": 22.9, "mean_A": 2.68}}, "Ti-W": {"shortest_A": 2.57, "within_3.48_A": {"per_nm2": 19.1, "mean_A": 3.05}}}, "atoms_at_the_interface": {"lower TiSi2": {"Si": {"atoms": 8, "mean_bader_charge_e": -0.6}, "Ti": {"atoms": 4, "mean_bader_charge_e": 1.23}}, "W": {"W": {"atoms": 11, "mean_bader_charge_e": -0.02}}}}, "W | upper TiSi2": {"spacing_of_the_two_first_layers_A": 2.25, "their_ranges_of_heights_A": [0.09, 0.3], "pairs_of_the_two_materials": {"W-Si": {"shortest_A": 2.46, "within_3.07_A": {"per_nm2": 22.9, "mean_A": 2.68}}, "W-Ti": {"shortest_A": 2.57, "within_3.48_A": {"per_nm2": 19.1, "mean_A": 3.05}}}, "atoms_at_the_interface": {"W": {"W": {"atoms": 11, "mean_bader_charge_e": -0.02}}, "upper TiSi2": {"Ti": {"atoms": 4, "mean_bader_charge_e": 1.23}, "Si": {"atoms": 8, "mean_bader_charge_e": -0.6}}}}, "the leads' deeper relaxed planes": {"lower TiSi2": {"Si": {"atoms": 16, "mean_bader_charge_e": -0.62}, "Ti": {"atoms": 8, "mean_bader_charge_e": 1.25}}, "upper TiSi2": {"Ti": {"atoms": 8, "mean_bader_charge_e": 1.25}, "Si": {"atoms": 16, "mean_bader_charge_e": -0.62}}}, "net_bader_charge_e_per_nm2": {"lower TiSi2": 0.1, "W": -0.2, "upper TiSi2": 0.1}}, "notes": ["r²SCAN found moments of up to 0.2 μB in the upper half, counting the slab's far faces. The other methods' single points lost them, so those moments may be an artefact of r²SCAN."], "structure": {"about": "The relaxed slab. Its first 24 atoms and its next 24 are perfect crystal, which the lower and the upper lead continue.", "cell_A": [[8.2543, 0.0, 0.0], [0.236, 9.5057, 0.0], [0.0, 0.0, 42.0]], "atoms_A": [["Si", 5.753, 9.476, 8.629], ["Si", 1.449, 2.347, 8.629], ["Si", 5.635, 4.724, 8.629], ["Si", 1.567, 7.1, 8.629], ["Si", 2.737, 0.029, 8.629], ["Si", 6.923, 2.406, 8.629], ["Si", 2.855, 4.782, 8.629], ["Si", 7.041, 7.159, 8.629], ["Ti", 4.186, 2.376, 8.624], ["Ti", 0.118, 4.753, 8.624], ["Ti", 4.304, 7.129, 8.624], ["Ti", 0.0, 0.0, 8.624], ["Si", 5.007, 8.347, 6.5], ["Si", 0.703, 1.218, 6.5], ["Si", 4.889, 3.594, 6.5], ["Si", 0.821, 5.97, 6.5], ["Si", 3.483, 1.159, 6.5], ["Si", 7.669, 3.535, 6.5], ["Si", 3.601, 5.912, 6.5], ["Si", 7.787, 8.288, 6.5], ["Ti", 6.22, 1.188, 6.505], ["Ti", 2.152, 3.565, 6.505], ["Ti", 6.338, 5.941, 6.505], ["Ti", 2.27, 8.317, 6.505], ["Ti", 5.468, 8.636, 32.733], ["Ti", 1.282, 6.259, 32.733], ["Ti", 5.35, 3.883, 32.733], ["Ti", 1.164, 1.506, 32.733], ["Si", 8.205, 8.665, 32.728], ["Si", 4.019, 6.288, 32.728], ["Si", 8.087, 3.912, 32.728], ["Si", 3.901, 1.536, 32.728], ["Si", 6.681, 1.477, 32.728], ["Si", 2.731, 8.606, 32.728], ["Si", 6.799, 6.23, 32.728], ["Si", 2.613, 3.853, 32.728], ["Ti", 7.502, 7.447, 34.852], ["Ti", 3.316, 5.071, 34.852], ["Ti", 7.384, 2.694, 34.852], ["Ti", 3.198, 0.318, 34.852], ["Si", 0.461, 0.289, 34.857], ["Si", 4.765, 7.418, 34.857], ["Si", 0.579, 5.042, 34.857], ["Si", 4.647, 2.665, 34.857], ["Si", 5.935, 0.347, 34.857], ["Si", 1.985, 7.477, 34.857], ["Si", 6.053, 5.1, 34.857], ["Si", 1.867, 2.724, 34.857], ["Si", 0.824, 5.955, 15.21], ["Si", 5.09, 8.534, 14.946], ["Si", 0.839, 1.09, 15.068], ["Si", 4.779, 3.549, 15.243], ["Si", 7.706, 8.105, 14.943], ["Si", 3.478, 1.171, 15.209], ["Si", 7.779, 3.579, 15.244], ["Si", 3.466, 6.037, 15.071], ["Ti", 2.271, 8.315, 15.0], ["Ti", 6.389, 1.234, 15.022], ["Ti", 2.153, 3.563, 15.003], ["Ti", 6.172, 5.895, 15.022], ["Si", 3.682, 8.297, 12.88], ["Si", 7.661, 1.157, 12.893], ["Si", 3.551, 3.538, 12.9], ["Si", 7.715, 5.887, 12.932], ["Si", 0.859, 8.338, 12.88], ["Si", 4.843, 1.243, 12.933], ["Si", 0.754, 3.592, 12.899], ["Si", 4.899, 5.973, 12.894], ["Ti", 2.125, 1.182, 12.914], ["Ti", 6.28, 3.565, 13.039], ["Ti", 2.181, 5.948, 12.914], ["Ti", 6.397, 8.318, 12.84], ["Si", 2.907, 7.163, 10.773], ["Si", 6.869, 0.061, 10.76], ["Si", 2.792, 2.423, 10.777], ["Si", 6.961, 4.775, 10.803], ["Si", 1.634, 9.473, 10.772], ["Si", 5.598, 2.355, 10.803], ["Si", 1.512, 4.707, 10.776], ["Si", 5.69, 7.068, 10.76], ["Ti", 4.136, 0.019, 10.777], ["Ti", 0.068, 2.377, 10.766], ["Ti", 4.237, 4.753, 10.767], ["Ti", 8.422, 7.111, 10.777], ["W", 4.846, 7.794, 17.282], ["W", 4.128, 5.205, 17.298], ["W", 3.268, 2.675, 17.372], ["W", 2.411, 0.103, 17.374], ["W", 1.899, 7.013, 17.37], ["W", 1.041, 4.442, 17.366], ["W", 0.18, 1.918, 17.297], ["W", 7.951, 8.832, 17.282], ["W", 7.195, 6.231, 17.359], ["W", 6.282, 3.56, 17.342], ["W", 5.365, 0.89, 17.358], ["W", 6.399, 8.316, 19.537], ["W", 5.594, 5.724, 19.555], ["W", 4.766, 3.13, 19.576], ["W", 3.95, 0.524, 19.578], ["W", 3.383, 7.436, 19.568], ["W", 2.569, 4.845, 19.576], ["W", 1.74, 2.268, 19.577], ["W", 1.162, 9.187, 19.566], ["W", 0.357, 6.598, 19.57], ["W", 7.787, 3.994, 19.571], ["W", 6.967, 1.402, 19.554], ["W", 7.915, 8.742, 21.78], ["W", 7.087, 6.164, 21.781], ["W", 6.273, 3.574, 21.789], ["W", 5.47, 0.98, 21.779], ["W", 4.889, 7.879, 21.781], ["W", 4.062, 5.285, 21.802], ["W", 3.257, 2.693, 21.82], ["W", 2.453, 0.102, 21.803], ["W", 1.869, 7.016, 21.786], ["W", 1.044, 4.412, 21.786], ["W", 0.239, 1.823, 21.79], ["W", 1.221, 9.092, 24.06], ["W", 0.361, 6.568, 23.991], ["W", 7.757, 3.996, 23.987], ["W", 7.008, 1.401, 23.983], ["W", 6.388, 8.334, 23.984], ["W", 5.528, 5.805, 24.059], ["W", 4.81, 3.215, 24.075], ["W", 4.054, 0.614, 23.999], ["W", 3.373, 7.449, 24.014], ["W", 2.461, 4.778, 23.998], ["W", 1.705, 2.178, 24.074], ["Ti", 3.483, 5.116, 26.335], ["Ti", 7.383, 2.696, 26.357], ["Ti", 3.03, 0.272, 26.335], ["Ti", 7.502, 7.448, 26.354], ["Si", 4.876, 7.462, 26.113], ["Si", 0.575, 5.056, 26.148], ["Si", 4.565, 2.479, 26.411], ["Si", 0.324, 0.416, 26.287], ["Si", 1.876, 7.432, 26.114], ["Si", 6.188, 4.975, 26.287], ["Si", 1.948, 2.908, 26.413], ["Si", 5.94, 0.334, 26.147], ["Ti", 3.375, 7.447, 28.318], ["Ti", 7.473, 5.063, 28.443], ["Ti", 3.257, 2.694, 28.517], ["Ti", 7.294, 0.324, 28.442], ["Si", 6.103, 7.474, 28.457], ["Si", 1.939, 5.125, 28.425], ["Si", 5.972, 2.715, 28.477], ["Si", 1.757, 0.349, 28.464], ["Si", 4.575, 0.263, 28.424], ["Si", 0.646, 7.42, 28.457], ["Si", 4.755, 5.039, 28.463], ["Si", 0.541, 2.673, 28.477], ["Ti", 5.417, 6.259, 30.59], ["Ti", 1.232, 3.901, 30.58], ["Ti", 5.282, 1.487, 30.58], ["Ti", 1.332, 8.635, 30.591], ["Si", 6.862, 8.589, 30.58], ["Si", 2.694, 6.237, 30.554], ["Si", 6.747, 3.849, 30.584], ["Si", 2.549, 1.445, 30.597], ["Si", 4.056, 8.657, 30.554], ["Si", 8.142, 6.305, 30.581], ["Si", 3.964, 3.944, 30.597], ["Si", 8.02, 1.539, 30.584]]}, "run_times": ["r²SCAN relaxation of a bulk crystal, in our DFT code (6 atoms): 24 s on 16 vCPUs (AMD EPYC).", "r²SCAN relaxation of a bulk crystal, in our DFT code (1 atoms): 5 s on 8 vCPUs (AMD EPYC).", "r²SCAN relaxation of the bulk crystals on their common plane lattice, in our DFT code (6 atoms): 151 s on 16 vCPUs (Intel Xeon).", "search for the stack's forms with the learned potentials PET-MAD-XS and PET-MAD, 2 runs (164 atoms): 593 to 937 s each on 16 vCPUs (AMD EPYC, Intel Xeon).", "r²SCAN relaxation of the stack, in our DFT code, 2 runs (164 atoms): 41 to 65 s each on one H100.", "r²SCAN relaxation of the stack, in our DFT code (164 atoms): 942 s on 32 vCPUs (AMD EPYC 9755).", "r²SCAN single point, in our DFT code (164 atoms): 69 s on one H100.", "r²SCAN relaxation of one of the parted halves, in our DFT code, 2 runs (60 to 104 atoms): 100 to 399 s each on 16 vCPUs (Intel Xeon 6975P-C).", "r²SCAN single point, in our DFT code, in which at least one calculation stopped for want of memory: 468 s on 16 vCPUs (AMD EPYC).", "r²SCAN single point, in our DFT code (104 atoms): 768 s on 32 vCPUs (AMD EPYC).", "PBEsol relaxation of a bulk crystal, in our DFT code (6 atoms): 32 s on 16 vCPUs (AMD EPYC).", "PBEsol single point, in our DFT code, 2 runs (60 to 104 atoms): 257 to 1,564 s each on 16 vCPUs (Intel Xeon, Intel Xeon 6975P-C).", "RPBE relaxation of a bulk crystal, in our DFT code (6 atoms): 37 s on 16 vCPUs (AMD EPYC).", "RPBE single point, in our DFT code, 2 runs (60 to 104 atoms): 285 to 786 s each on 16 vCPUs (Intel Xeon, Intel Xeon 6975P-C).", "r²SCAN single point, in our DFT code (60 atoms): 2,336 s on 16 vCPUs (Intel Xeon).", "PBEsol single point, in our DFT code (164 atoms): 36 s on one H100.", "RPBE single point, in our DFT code (164 atoms): 41 s on one H100.", "r²SCAN transmission in our DFT code (296 atoms): 90 s on one H100.", "PBEsol transmission in our DFT code (296 atoms): 85 s on one H100.", "LAK transmission in our DFT code (296 atoms): 161 s on one H100."]}